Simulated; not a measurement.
{"formula": "Sr7Al10", "space_group": "R-3m", "property": "optical response and colour of a metal", "method": {"name": "r²SCAN", "program": "dft", "known_error": "In our tests on 21 metals, its reflectance near 633 nm missed the measured one by 4 percentage points in the median, but by 19 to 28 in copper, TiN and AuAl₂, and in an earlier test by 38 in VN."}, "notes": ["The spectrum is that of independent particles, without local fields or spin–orbit coupling. The free electrons' damping isn't calculated, but taken as 0.1 eV. The transitions between bands are smeared by 0.1 eV, and their lifetimes, which would smooth peaks and dips, are left out.", "A reflectance is a flat surface's at normal incidence, and the colour is that of its mirror reflection in daylight. They and ε are means over polarisations. The film is free-standing and has that mean ε, and the sunlight is AM1.5G. The sphere is far smaller than the wavelength, and a value for a range is a mean over photon energy. The dip is the lowest clear local minimum from 390 to 750 nm, and its place is only rough.", "The lowest plasmon is taken as the first energy at which ε₁ rises through zero with an ε₂ under 2, or under 5 if that zero is sharp. The strongest peak of energy loss can lie far higher. Over 8 eV ε₁ often grazes zero, so the plasmon can be many eV wide, and another zero could have counted. Its energy hasn't been tested against measurement."], "values": {"unscreened_plasma_energy_of_free_electrons_eV": 2.03, "least_unscreened_plasma_energy_over_polarisations_eV": 1.8, "polarisation_of_plasmon_and_onset": "across c", "lowest_plasmon_eV": 11.39, "interband_onset_eV": null, "reflectance_percent": {"450 nm": 51, "550 nm": 54, "633 nm": 55, "650 nm": 54}, "permittivity_at_633_nm": {"ε1": -0.57, "ε2": 21}, "dip_in_reflectance": {"wavelength_nm": 460, "reflectance_percent": 51}, "interband_ε2": {"0.5 eV": 51, "0.75 eV": 40, "1 eV": 36, "1.25 eV": 27, "1.5 eV": 21, "2 eV": 20, "3 eV": 13, "5 eV": 4.6}, "plasmonic_quality_−ε1/ε2_at_633_nm": 0.03, "colour_CIELAB": {"L*": 79, "a*": 0, "b*": 3, "C*": 3}, "sunlight_absorbed_by_an_opaque_piece_percent": 44, "daylight_through_a_10_nm_film_percent": 26, "width_of_hyperbolic_range_eV": 0.0, "absorption_of_a_small_sphere_in_water_um2_per_um3": {"400 to 700 nm": 17, "700 to 1350 nm": 5.6}, "mean_interband_ε2_from_800_to_2500_nm": 34}, "structure": {"cell": {"a": 5.84, "c": 47.694}, "sites": [["Sr", "3a", 0, 0, 0], ["Sr", "6c", 0, 0, 0.1417], ["Sr", "6c", 0, 0, 0.3711], ["Sr", "6c", 0, 0, 0.4472], ["Al", "6c", 0, 0, 0.2128], ["Al", "6c", 0, 0, 0.3013], ["Al", "18h", 0.1615, 0.8385, 0.9242]], "relaxed_in": "r²SCAN", "starting_structure": "a guess, made by putting other elements into another crystal's structure, and relaxing or resizing it with learned potentials"}, "ground_state": {"method": "r²SCAN", "program": "dft", "energy_above_hull_meV_per_atom": 0, "magnetic_order": "none"}, "notes_on_the_results": {"notes": ["The free electrons' plasma energy is 2.03 eV (2.1 across c and 1.8 along c). The plasmon is given for light polarised across c, where the crystal conducts best. That polarisation's ε₁ first rises through zero at 0.20 eV, but with an ε₂ of 103 that is too damped to count as a plasmon. The lowest zero that is sharp, or has little loss, is the plasmon at 11.39 eV.", "For light polarised across c, the ε₂ of the transitions between bands is already over 1 at 0.3 eV, the lowest energy that is looked at, so no onset is given. A clear window, in which it stays under 1 just above the plasmon, is looked for only where the plasmon lies under 5 eV.", "At 633 nm, by axis, ε is −1.2 + 19i across c and 0.75 + 23i along c.", "The absorption of a small sphere of it in water has no strong, clear peak between 0.5 and 5 eV, but rises to 109 μm² per μm³ by 5 eV. The sphere's plasmon needs ε₁ near −3.5 and a small ε₂.", "From 1.06 eV to 1.60 eV, ε₁ is negative for one polarisation and positive for another, and that is the widest of several such stretches. But to count as hyperbolic it has to be larger in size than ε₂ in both, and no such range is 0.05 eV wide. Within that stretch it comes nearest at 1.36 eV, where ε is −7.4 + 24i across c and 11 + 21i along c."]}, "run_times": {"this_property": ["r²SCAN single point with independent-particle optics (17 atoms, 169 k-points, 214 bands, k·p interpolation between the k-points): 33 s on 16 vCPUs (AMD EPYC)."]}}